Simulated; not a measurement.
{"formula": "EuHg5", "space_group": "Cmmm", "property": "plasma frequency and Fermi velocity", "method": {"name": "r²SCAN", "program": "The DFT code and BoltzTraP2 26.3.1", "known_error": "In our tests on 28 metals, its plasma frequencies missed the measured ones by 13% in the median and were mostly too high, most of all in the magnets Fe and FeSn, at 1.7 and 2.6 times the measured."}, "notes": ["BoltzTraP2 interpolated the bands from 4140 irreducible k-points. The sums over the Fermi surface are at 300 K, without spin–orbit coupling. The plasma frequency is Drude's, unscreened. All electrons are taken to have one mean free path λ, which isn't calculated. Correlations that make electrons heavier are left out.", "These are the figures of the magnetic order that is given, and can change much with that order.", "The remaining notes are on the crystal's structure and ground state.", "r²SCAN puts Eu's filled 4f levels too high, which narrows the gap of a compound of divalent Eu or closes it, and its volume can be 5% too small.", "r²SCAN can choose the wrong magnetic order in a metal."], "caution": "The crystal's structure or ground state is in some doubt; see the notes after the results.", "structure": {"cell": {"a": 4.643, "b": 13.804, "c": 4.846}, "sites": [["Eu", "2a", 0, 0, 0], ["Hg", "2c", 0.5, 0, 0.5], ["Hg", "4i", 0, 0.3292, 0], ["Hg", "4j", 0, 0.1674, 0.5]], "relaxed_in": "r²SCAN", "starting_structure": "a calculated one from the Open Quantum Materials Database"}, "values": {"plasma_frequency_eV": 4.48, "rms_fermi_velocity_1e5_m_per_s": 6.42, "resistivity_times_mean_free_path_1e-16_ohm_m2": 16.7, "lowest_plasma_frequency_eV": 4.1, "highest_plasma_frequency_eV": 4.75, "resistivity_times_mean_free_path_along_best_axis_1e-16_ohm_m2": 15.3, "resistivity_times_mean_free_path_along_worst_axis_1e-16_ohm_m2": 19.5}, "ground_state": {"method": "r²SCAN", "program": "dft", "energy_above_hull_meV_per_atom": 7, "magnetic_order": "antiferromagnetic"}, "notes_on_the_results": {"notes": ["The plasma frequency is 4.75 eV along c, 4.57 along a and 4.10 along b, with a root mean square of 4.48. On their own k-mesh, these sums have 0.48 states per eV and atom at the Fermi level.", "The resistivity times λ is 15.3 × 10⁻¹⁶ Ω m² along c, 16.0 along a and 19.5 along b, with a harmonic mean of 16.7.", "The remaining notes are on the crystal's structure and ground state.", "The crystal lies 7 meV per atom above another structure of this formula, one built by analogy with a form of SrHg₅, in space group C2/m.", "A non-collinear magnetic order, of which none was calculated, is likely to be lower."]}, "run_times": {"this_property": ["r²SCAN single point with band energies, 14 runs (12 atoms, 288 k-points, spin-polarised): from 47 s (bands at 72 k-points) to 4.1 min (bands at 828 k-points) on 16 vCPUs (Intel Xeon), summing to 29 min.", "BoltzTraP2, band interpolation and Boltzmann transport, 4 runs (12 atoms, 24 bands): from 10 s (72 irreducible k-points) to 25 s (1,482 irreducible k-points) on 4 vCPUs (AMD EPYC), summing to 65 s.", "BoltzTraP2, band interpolation and Boltzmann transport (12 atoms, 24 bands, 4,140 irreducible k-points): 69 s on 32 vCPUs (AMD EPYC).", "Together these used 8.5 vCPU-hours."]}}